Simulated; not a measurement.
{"material": "amorphous Ga₂O₃", "defect": "I in place of O", "method": "These results are calculated by density functional theory, in the hybrid HSE06 unless a key names another functional. The film is modelled by 6 periodic cells, with no surface, which were chosen from 8 for a low energy and a wide gap. First the learned potential PET-MAD-S 1.6 quenched them from the melt at about 50 K/ps, with springs to keep hot anions from pairing. r²SCAN then aged each by keeping whichever of over 100 local disturbances lowered it, and r²SCAN+rVV10 relaxed it to zero stress. Plain r²SCAN then relaxed its atoms once more. Each site is a random O atom of a cell. The film only relaxes about the defect, and isn't melted or annealed with it, so an impurity that was there during growth may be bonded otherwise. Our plane-wave PAW DFT code relaxed each charge at fixed volume and spin, first in r²SCAN (500 eV) from distorted starts and from the neighbouring charges' structures, and then in HSE06 (450 eV) from the best of those, at the k-point (¼, ¼, ¼), with Γ too for the band edges. Spin–orbit coupling and zero-point motion are left out. Charged cells have Kumagai and Oba's correction, and vertical levels that of Gake et al., both in our own code, with the film's dielectric constants from perturbation theory in r²SCAN, at Γ in one to three of its cells.", "known_error": "In our tests, mostly on vacancies, H and main-group guests in oxides and nitrides, a site's thermodynamic level in HSE06 moved by 0.05 eV in VASP at the same structures (root mean square), by 0.2 in a cell four times as large, and by 0.2 with 60% more starts, which moved a mean of six sites by 0.1. Most hardly moved, and a few by 1 eV or more. Those starts moved HSE06's vertical levels by 0.4 eV, and formation energies in both HSE06 and r²SCAN by 0.2, apart from two sites in Si₃N₄. Where we compared them, HSE06's gaps of such cells lay from about 1.5 eV under measured ones (SiO₂ and AlN) to about 1 over (Nb₂O₅), so whether a level near an edge is in a real film's gap isn't settled.", "check_against_measurements": "In HSE06, eleven vertical levels in amorphous oxides were 0.9 eV from measured absorption, photoemission and detrapping energies (root mean square), which misses our bar of 0.6, though an absorption also has the attraction that these leave out. The error in a change was 1.2 eV, against 2.1 for predicting none. HSE06's thermodynamic levels in two silicate glasses failed against redox potentials in melts: under 80% of pairs were in order, and changes were worse than predicting none. A melt compensates each charge and these cells don't, and the errors follow the defect's charge, by about 1 eV for each unit.", "definitions": "A level is the Fermi level at which two relaxed charges are equal in energy, whatever barrier lies between them. A vertical level keeps the atoms of its first charge, and has no attraction between electron and hole. Each method's edges are its own highest filled and lowest empty levels of the same cell with nothing added. They can be tail states, and they and the film's own traps can lie on the miscoordinated atoms that a fast quench leaves. U is the level at which a charge gains an electron less that at which it loses one. It is given only at sites where every carrier is on or beside the defect, so its mean needn't be the difference of the mean levels. A carrier counts as spread if under about half of it lies in a sphere of 15 atoms' volume. So small a cell can't hold a shallow, hydrogen-like state. A state with no unpaired electron is spin-restricted. Each method has its own state of each charge, which is the lowest that it found, except that one with a spread carrier has to be 0.7 eV lower to count, and one with a carrier trapped elsewhere 0.5 eV. Charges that weren't tried can be lower, as the film itself can trap further carriers. A bond is any contact within 0.45 Å of the covalent radii's sum that no third atom bridges at over 80°. Formation energies have the Fermi level at the method's own valence edge, and exchange atoms with solid I₂ and O₂ molecules. They leave out what the glass itself gained, where undoing the defect shows a gain. An atom's spin or share is that in its Voronoi cell.", "charges_tried": ["+1", "0", "−1"], "site": "6 of 6", "place_angstrom": [6.7, 3.9, 7.17], "bonds_of_the_O_that_was_there_in_r2scan": "Ga at 1.82, Ga at 1.83, Ga at 1.95 Å", "the_host_cells_atoms_by_number_of_bonds_in_r2scan": {"Ga": {"4": 22, "5": 18, "6": 2}, "O": {"2": 3, "3": 56, "4": 4}}, "structure_before_relaxing_made_from_the_r2scan_host": {"lattice_angstrom": [[10.767, -0.296, 0.068], [-0.297, 10.896, -0.041], [0.068, -0.041, 10.843]], "positions_angstrom": {"Ga1": [1.14, 9.29, 4.59], "Ga2": [8.13, 7.17, 9.25], "Ga3": [4.79, 4.86, 0.23], "Ga4": [2.76, 0.01, 2.78], "Ga5": [1.93, 0.48, 8.75], "Ga6": [10.46, 2.01, 8.88], "Ga7": [9.62, 10.47, 2.36], "Ga8": [2.63, 6.65, 9.75], "Ga9": [4.43, 1.13, 6.6], "Ga10": [5.37, 4.27, 3.19], "Ga11": [-0.05, 8.77, 7.74], "Ga12": [5.37, 4.88, 6.39], "Ga13": [1.69, 6.55, 6.71], "Ga14": [8.33, 4.07, 7.97], "Ga15": [5.57, 1.28, 2.25], "Ga16": [6.08, 7.31, 3.98], "Ga17": [6.95, 11.04, 4.67], "Ga18": [4.02, 10.32, 0.0], "Ga19": [9.45, 6.31, 5.85], "Ga20": [8.25, 4.19, 0.0], "Ga21": [6.28, 8.05, 6.69], "Ga22": [5.65, 3.15, 8.64], "Ga23": [2.65, 7.14, 3.75], "Ga24": [8.39, 2.48, 2.87], "Ga25": [3.41, 2.12, 11.18], "Ga26": [9.33, 2.96, 5.45], "Ga27": [10.01, 5.32, 2.82], "Ga28": [4.48, 9.49, 4.92], "Ga29": [5.53, 7.92, 10.11], "Ga30": [7.33, 6.42, 1.52], "Ga31": [8.85, 9.33, 5.57], "Ga32": [0.51, 1.8, 3.92], "Ga33": [7.67, 0.89, 7.79], "Ga34": [1.18, 8.7, 1.13], "Ga35": [2.63, 3.78, 7.97], "Ga36": [0.85, 4.3, 10.81], "Ga37": [6.8, 9.46, 1.71], "Ga38": [7.45, 1.35, 10.71], "Ga39": [3.2, 9.1, 7.88], "Ga40": [9.34, 10.01, 10.29], "Ga41": [2.76, 3.79, 5.13], "Ga42": [2.18, 4.18, 2.38], "O43": [0.66, 10.89, 3.37], "O44": [6.39, 8.95, 4.95], "O45": [4.17, 9.08, 9.45], "O46": [4.62, 4.16, 4.86], "O47": [1.85, 3.05, 0.83], "O48": [8.11, 0.2, 9.44], "O49": [8.92, 5.49, 1.32], "O50": [6.5, -0.11, 2.95], "O51": [2.04, 2.83, 3.69], "O52": [9.03, 2.27, 7.66], "O53": [2.38, 5.37, 3.85], "O54": [0.07, 2.28, 5.57], "O55": [6.5, 7.65, 8.47], "O56": [3.31, 2.58, 6.48], "O57": [-0.04, 7.01, 7.15], "O58": [5.67, 0.92, 0.41], "O59": [4.03, 4.42, 1.88], "O60": [1.33, 8.23, 2.96], "O61": [5.92, 6.48, 5.75], "O62": [3.74, 1.43, 2.11], "O63": [8.67, 10.06, 3.92], "O64": [8.17, 10.5, 0.97], "O65": [7.73, 10.59, 6.42], "O66": [5.39, 0.42, 5.21], "O67": [0.04, 0.58, 9.38], "O68": [8.01, 1.86, 4.66], "O69": [8.22, 2.55, 1.02], "O70": [10.43, 9.47, 0.98], "O71": [10.1, 3.4, 10.07], "O72": [6.35, 2.79, 2.83], "O73": [1.39, 9.46, 8.58], "O74": [2.65, 9.86, 1.26], "O75": [4.5, 3.23, 10.19], "O76": [6.45, 5.7, 3.11], "O77": [9.35, 8.56, 9.07], "O78": [8.32, 7.74, 6.36], "O79": [4.35, 6.46, 10.46], "O80": [1.32, 7.36, -0.02], "O81": [1.92, 4.76, 6.51], "O82": [9.19, 4.58, 6.39], "O83": [7.26, 7.95, 2.61], "O84": [0.71, 5.12, 1.68], "O85": [3.22, 0.03, 7.41], "O86": [4.56, 8.86, 6.66], "O87": [2.82, 10.2, 4.4], "O88": [4.4, 4.49, 7.96], "O89": [2.01, 4.9, 9.48], "O90": [1.53, 2.37, 8.52], "O91": [10.02, 1.42, 2.63], "O92": [5.3, 9.14, 0.75], "O93": [4.32, 7.93, 3.7], "O94": [5.84, 1.42, 7.87], "O95": [7.25, 7.6, 0.01], "O96": [9.37, 3.82, 3.69], "O97": [3.19, 0.66, 10.14], "O98": [7.31, 2.98, 9.57], "O99": [10.65, 9.31, 6.05], "O100": [2.78, 7.21, 8.01], "O101": [6.56, 5.01, 0.49], "O102": [8.53, 5.39, 9.23], "O103": [2.04, 7.79, 5.41], "O104": [9.96, 6.56, 4.15], "I105": [6.7, 3.9, 7.17]}}, "gap_in_hse06_ev": 3.7, "gap_in_r2scan_ev": 2.48, "levels": [{"charges": "+1/0", "above_valence_edge_in_hse06_ev": 4.64, "below_conduction_edge_in_hse06_ev": -0.94, "above_valence_edge_in_r2scan_ev": 3.63, "notes_on_hse06": ["Here it lies above the conduction edge, so charge 0 is at best metastable.", "Here the spin changes on the atoms beside the I, and hardly on the I itself."]}, {"charges": "0/−1", "above_valence_edge_in_hse06_ev": 2.73, "below_conduction_edge_in_hse06_ev": 0.96, "above_valence_edge_in_r2scan_ev": 1.93, "notes_on_hse06": ["Here the spin changes on the atoms beside the I, and hardly on the I itself."]}, {"charges": "+1/−1", "above_valence_edge_in_hse06_ev": 3.69, "below_conduction_edge_in_hse06_ev": 0.01, "above_valence_edge_in_r2scan_ev": 2.78}], "vertical_levels": [{"from_charge": "0", "to_charge": "+1", "above_valence_edge_in_hse06_ev": 1.95, "below_conduction_edge_in_hse06_ev": 1.74}], "u_by_charge_in_hse06_ev": {"0": -1.9}, "states_in_hse06": [{"charge": "+1", "unpaired_electrons": 0, "lowest_of_the_charges_tried_at_fermi_levels": "below 3.69 eV", "formation_energy_in_r2scan_ev": 2.83, "correction_included_in_hse06_ev": 0.45, "bonds_of_the_added_I": "Ga at 2.60, Ga at 2.82, Ga at 2.86 Å", "unpaired_electrons_tried_in_either_method": [0], "starts": {"HSE06": 1, "r²SCAN": 11}, "largest_force_ev_per_angstrom": 0.02, "relaxed_positions_of_atoms_that_moved_over_0.15_angstrom": {"Ga1": [0.97, 9.23, 4.63], "Ga2": [8.06, 7.34, 9.13], "Ga5": [2.01, 0.51, 8.91], "Ga8": [2.7, 6.84, 9.72], "Ga9": [4.65, 1.08, 6.75], "Ga11": [-0.18, 8.66, 7.71], "Ga12": [4.46, 4.85, 6.08], "Ga13": [1.9, 6.51, 6.74], "Ga14": [10.16, 5.09, 8.39], "Ga15": [5.64, 1.27, 2.41], "Ga16": [5.92, 7.26, 3.96], "Ga17": [7.17, 11.09, 4.71], "Ga18": [3.76, 10.18, 0.1], "Ga19": [9.26, 5.98, 5.75], "Ga20": [8.21, 4.35, -0.08], "Ga21": [5.74, 7.72, 6.75], "Ga22": [5.89, 3.22, 8.62], "Ga23": [2.73, 7.32, 3.66], "Ga25": [3.71, 2.17, 11.37], "Ga26": [9.62, 2.82, 5.81], "Ga28": [4.32, 9.69, 4.9], "Ga31": [8.6, 8.93, 5.64], "Ga32": [0.45, 1.9, 3.71], "Ga33": [7.89, 0.81, 7.79], "Ga34": [1.03, 8.6, 1.17], "Ga35": [2.99, 3.68, 8.3], "Ga36": [1.05, 4.38, 10.8], "Ga38": [7.49, 1.54, 10.78], "Ga41": [2.39, 3.15, 5.34], "Ga42": [2.33, 4.27, 2.32], "O44": [6.86, 8.15, 5.32], "O45": [3.85, 8.85, 9.61], "O46": [4.3, 3.73, 4.66], "O47": [2.01, 3.13, 0.76], "O48": [8.17, 0.34, 9.54], "O51": [1.98, 2.93, 3.54], "O52": [9.33, 1.98, 7.52], "O53": [3.1, 5.68, 3.16], "O54": [0.57, 2.38, 5.5], "O55": [6.32, 7.62, 8.45], "O56": [3.47, 2.49, 6.7], "O57": [0.43, 6.85, 7.83], "O58": [5.7, 1.32, 0.56], "O59": [4.25, 3.87, 1.65], "O61": [4.93, 6.51, 5.6], "O62": [3.8, 1.25, 2.28], "O63": [8.6, 9.89, 4.0], "O65": [7.66, 10.42, 6.44], "O67": [0.15, 0.69, 9.63], "O68": [8.4, 1.77, 4.75], "O69": [8.39, 2.77, 1.0], "O71": [10.37, 3.7, 9.72], "O72": [6.53, 2.73, 3.03], "O73": [1.33, 9.57, 8.32], "O74": [2.55, 9.69, 1.39], "O75": [4.39, 3.26, 9.9], "O76": [6.23, 5.69, 3.05], "O77": [9.32, 8.71, 9.12], "O78": [8.88, 7.41, 6.89], "O81": [2.48, 4.78, 6.44], "O82": [10.16, 4.53, 6.62], "O83": [7.04, 7.95, 2.57], "O85": [3.54, 0.12, 7.81], "O86": [4.5, 9.07, 6.61], "O87": [2.61, 10.26, 4.54], "O88": [4.75, 4.47, 7.86], "O89": [2.15, 5.01, 9.42], "O92": [5.34, 9.4, 0.58], "O93": [4.36, 8.31, 3.67], "O94": [6.16, 1.62, 7.71], "O96": [9.65, 3.74, 3.79], "O97": [3.16, 0.68, 10.4], "O99": [10.49, 9.15, 6.01], "O100": [3.09, 7.21, 7.94], "O101": [6.54, 5.09, 0.37], "O102": [8.69, 5.62, 9.3], "O103": [1.94, 7.67, 5.35], "O104": [9.77, 6.52, 4.14], "I105": [7.24, 4.39, 6.04]}}, {"charge": "0", "unpaired_electrons": 1, "carriers": "on or beside the defect", "formation_energy_in_r2scan_ev": 6.47, "bonds_of_the_added_I": "Ga at 2.70, Ga at 2.73 Å", "atoms_with_most_spin": [{"atom": "Ga19", "spin": 0.44, "from_the_added_atom_angstrom": 2.7, "bonds": "O at 1.80, O at 1.93, I at 2.70 Å"}, {"atom": "O104", "spin": 0.12, "from_the_added_atom_angstrom": 3.8, "bonds": "Ga at 1.80, Ga at 1.82 Å"}], "other_minima": [{"uncorrected_energy_over_this_in_hse06_ev": -0.58, "unpaired_electrons": 1, "carriers": "some spread over the cell"}], "unpaired_electrons_tried_in_either_method": [1], "starts": {"HSE06": 2, "r²SCAN": 29}, "largest_force_ev_per_angstrom": 0.02, "relaxed_positions_of_atoms_that_moved_over_0.15_angstrom": {"Ga1": [0.94, 9.23, 4.55], "Ga2": [8.07, 7.34, 9.06], "Ga4": [2.55, -0.01, 2.85], "Ga5": [1.92, 0.5, 8.98], "Ga6": [10.58, 2.14, 8.81], "Ga7": [9.6, 10.39, 2.51], "Ga8": [2.71, 6.83, 9.71], "Ga9": [4.56, 1.08, 6.73], "Ga11": [-0.22, 8.68, 7.7], "Ga12": [4.42, 4.78, 6.03], "Ga13": [1.86, 6.51, 6.7], "Ga14": [10.21, 5.03, 8.48], "Ga15": [5.54, 1.25, 2.49], "Ga16": [5.97, 7.21, 3.93], "Ga17": [7.13, 11.09, 4.7], "Ga18": [3.76, 10.16, 0.11], "Ga19": [9.53, 6.13, 5.72], "Ga20": [8.29, 4.29, -0.11], "Ga21": [5.74, 7.71, 6.71], "Ga22": [5.91, 3.19, 8.59], "Ga23": [2.78, 7.33, 3.65], "Ga25": [3.73, 2.15, 11.39], "Ga26": [9.52, 2.51, 6.14], "Ga28": [4.33, 9.69, 4.88], "Ga31": [8.56, 8.93, 5.62], "Ga32": [0.23, 2.55, 3.57], "Ga33": [7.7, 0.56, 7.9], "Ga34": [1.04, 8.61, 1.16], "Ga35": [3.02, 3.66, 8.38], "Ga36": [1.08, 4.37, 10.88], "Ga38": [7.39, 1.49, 10.8], "Ga40": [9.33, 10.12, 10.41], "Ga41": [2.15, 3.13, 5.49], "Ga42": [2.49, 4.35, 2.35], "O43": [0.51, 10.73, 3.36], "O44": [6.85, 8.12, 5.28], "O45": [3.85, 8.85, 9.6], "O46": [4.48, 3.64, 4.66], "O47": [2.07, 3.16, 0.86], "O48": [7.91, 0.13, 9.65], "O50": [6.46, -0.2, 3.1], "O51": [1.95, 3.16, 3.65], "O52": [9.25, 1.5, 7.64], "O53": [3.33, 5.74, 3.16], "O54": [0.44, 2.32, 5.4], "O55": [6.31, 7.62, 8.42], "O56": [3.37, 2.5, 6.7], "O57": [0.37, 6.81, 7.78], "O58": [5.6, 1.3, 0.62], "O59": [4.33, 3.88, 1.66], "O60": [1.22, 8.1, 2.96], "O61": [5.04, 6.41, 5.6], "O62": [3.71, 1.31, 2.35], "O63": [8.54, 9.91, 4.0], "O64": [8.15, 10.55, 1.12], "O65": [7.51, 10.34, 6.42], "O67": [0.07, 0.76, 9.65], "O68": [8.41, 1.76, 4.74], "O69": [8.29, 2.71, 1.0], "O71": [10.29, 3.7, 10.02], "O72": [6.54, 2.67, 3.05], "O73": [1.29, 9.55, 8.36], "O74": [2.56, 9.7, 1.43], "O75": [4.41, 3.26, 9.9], "O77": [9.31, 8.73, 9.14], "O78": [8.84, 7.48, 6.92], "O81": [2.47, 4.8, 6.38], "O82": [10.52, 3.62, 7.41], "O83": [7.05, 7.93, 2.51], "O84": [0.87, 5.22, 1.72], "O85": [3.45, 0.12, 7.79], "O86": [4.48, 9.04, 6.6], "O87": [2.62, 10.23, 4.52], "O88": [4.76, 4.42, 7.82], "O89": [2.13, 5.0, 9.45], "O90": [1.7, 2.37, 8.68], "O91": [9.95, 1.35, 2.51], "O92": [5.35, 9.38, 0.58], "O93": [4.42, 8.29, 3.68], "O94": [6.07, 1.55, 7.73], "O96": [9.75, 3.72, 3.53], "O97": [3.15, 0.66, 10.42], "O99": [10.48, 9.09, 5.98], "O100": [3.03, 7.21, 7.92], "O101": [6.6, 5.06, 0.34], "O102": [8.68, 5.61, 9.26], "O103": [1.96, 7.68, 5.32], "O104": [9.63, 6.61, 3.99], "I105": [7.53, 4.37, 6.18]}}, {"charge": "−1", "unpaired_electrons": 0, "carriers": "on or beside the defect", "lowest_of_the_charges_tried_at_fermi_levels": "above 3.69 eV", "formation_energy_in_r2scan_ev": 8.4, "correction_included_in_hse06_ev": -0.22, "bonds_of_the_added_I": "Ga at 2.73, Ga at 2.84, Ga at 2.87 Å", "shortest_new_or_shortened_unbridged_contacts_between_the_films_cations": ["Ga14–Ga19 at 2.37 Å"], "other_minima": [{"uncorrected_energy_over_this_in_hse06_ev": 0.28, "unpaired_electrons": 0}], "unpaired_electrons_tried_in_either_method": [0, 2], "starts": {"HSE06": 2, "r²SCAN": 43}, "largest_force_ev_per_angstrom": 0.054, "relaxed_positions_of_atoms_that_moved_over_0.15_angstrom": {"Ga4": [2.63, 0.18, 2.89], "Ga5": [1.9, 0.55, 8.89], "Ga6": [10.46, 2.17, 8.76], "Ga12": [4.63, 5.02, 6.24], "Ga13": [1.87, 6.67, 6.85], "Ga14": [9.77, 5.3, 7.64], "Ga16": [5.85, 7.28, 3.86], "Ga18": [3.99, 10.32, 0.16], "Ga19": [9.11, 6.15, 5.53], "Ga20": [8.28, 4.15, -0.17], "Ga22": [5.75, 3.02, 8.76], "Ga23": [2.44, 7.11, 3.8], "Ga26": [9.54, 2.48, 6.04], "Ga27": [10.06, 5.24, 2.62], "Ga32": [0.26, 2.32, 3.56], "Ga33": [7.61, 0.62, 7.84], "Ga39": [3.26, 9.26, 7.97], "Ga41": [2.38, 3.57, 5.1], "Ga42": [2.23, 4.3, 2.3], "O44": [6.17, 8.89, 4.79], "O45": [4.23, 9.21, 9.51], "O46": [4.27, 4.1, 4.7], "O48": [7.95, 0.02, 9.52], "O51": [2.03, 2.8, 3.42], "O52": [9.23, 1.43, 7.52], "O53": [2.06, 5.35, 3.85], "O54": [0.48, 2.57, 5.34], "O57": [0.35, 6.94, 7.85], "O60": [1.16, 8.23, 3.02], "O61": [5.43, 6.55, 5.72], "O63": [8.64, 9.88, 3.92], "O65": [7.48, 10.31, 6.41], "O67": [0.04, 0.71, 9.49], "O68": [8.4, 1.6, 4.64], "O69": [8.06, 2.58, 1.05], "O72": [6.39, 2.73, 3.04], "O74": [2.63, 9.93, 1.44], "O78": [8.06, 7.63, 6.16], "O80": [1.42, 7.51, 0.0], "O81": [2.53, 4.98, 6.53], "O82": [10.39, 3.62, 7.45], "O83": [7.14, 7.87, 2.57], "O84": [0.8, 5.24, 1.49], "O85": [3.25, 0.17, 7.54], "O86": [4.53, 9.05, 6.66], "O88": [4.65, 4.29, 7.95], "O90": [1.62, 2.43, 8.66], "O91": [9.96, 1.31, 2.38], "O93": [4.08, 7.9, 3.64], "O96": [9.76, 3.61, 3.45], "O98": [7.39, 2.83, 9.51], "O99": [10.55, 9.13, 6.14], "O100": [3.06, 7.32, 8.07], "O101": [6.59, 5.01, 0.34], "O102": [8.67, 5.55, 9.11], "O103": [1.88, 7.81, 5.45], "O104": [9.58, 6.48, 3.85], "I105": [7.28, 4.01, 6.06]}}]}